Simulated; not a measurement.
{"formula": "Ba3Ga2Sb4", "space_group": "C2/m", "property": "surface energy and work function", "of": {"face": "(0 1 0)", "termination": "Ba3Ga2Sb4, with Ba3Ga2Sb4 at 2.33 Å beneath it as cut"}, "method": {"name": "r²SCAN+rVV10 on a slab", "program": "dft"}, "notes": ["The cut breaks 12.1 Ba–Sb (3.45 to 3.68 Å), 3.0 Ba–Ga (3.77 Å) and 3.0 Ga–Sb (2.83 Å) bonds per nm², for the two new faces together.", "The slab is bare and stoichiometric. A learned potential (PET-OMat) chose its cut and starting positions, from which r²SCAN+rVV10 relaxed it.", "The values leave out spin–orbit coupling."], "caution": "Some of these results are doubtful; see the notes after them.", "values": {"surface_energy_J_per_m2": null, "work_function_eV": null}, "structure": {"cell": {"a": 17.307, "b": 4.67, "c": 8.13, "beta": 109.77}, "sites": [["Ba", "2a", 0, 0, 0], ["Ba", "4i", 0.1347, 0, 0.5574], ["Ga", "4i", 0.333, 0, 0.0226], ["Sb", "4i", 0.2137, 0, 0.1832], ["Sb", "4i", 0.4773, 0, 0.2921]], "relaxed_in": "r²SCAN+rVV10", "starting_structure": "a calculated one from the Open Quantum Materials Database", "slab": {"atoms": 45, "thickness_A": 11.7, "surface_cell": {"a": 8.13, "b": 16.44, "gamma": 82.0}}}, "ground_state": {"method": "r²SCAN+rVV10", "program": "dft", "energy_above_hull_meV_per_atom": 51, "magnetic_order": "none"}, "notes_on_the_results": {"notes": ["More than 3.5 Å below the face, neighbouring atoms move 0.5 Å against each other as the slab relaxes, so it may no longer be a piece of this crystal. So its figures are unreliable, and none is given as a value."], "on_the_method": {"known_error": "None applies, since it gives no value."}}, "run_times": {"this_property": ["The learned potential PET-OMat, first guess at the structure, which DFT may not use (9 atoms): 9 s on 4 vCPUs (AMD EPYC).", "The learned potential PET-OMat, screening and relaxations of candidate slabs, 3 runs (at most 112 atoms): from 38 s (1 face) to 5.4 min (15 faces) on 16 vCPUs (AMD EPYC), summing to 6.7 min.", "r²SCAN+rVV10 relaxation in a fixed cell, 3 runs (cell with vacuum): from 36 s (18 atoms, 40 k-points, 4 steps) to 3.2 min (45 atoms, 15 k-points, 8 steps) on 16 vCPUs (Intel Xeon), summing to 6.0 min.", "r²SCAN+rVV10 single point, 6 runs: from 28 s (9 atoms, 784 k-points) to 85 s (45 atoms, 28 k-points, cell with vacuum) on 16 vCPUs (Intel Xeon), summing to 6.1 min.", "Together these used 5.0 vCPU-hours.", "These runs were for 3 cuts of its faces together."]}}